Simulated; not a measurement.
{"formula": "Co3Al3Si", "space_group": "R-3m", "property": "magnetic ground state among collinear orders", "method": {"name": "r²SCAN", "program": "dft", "known_error": "On metals of V to Ni other than oxides and halides in our tests, it told rightly whether a magnet has a net moment or is an antiferromagnet in 82 of 96, made strong magnets' net moments 14% too large on average, and gave moments to 13 of 22 that have no magnetic order. Its competing phases and elements may have used one too. Put on one zero, their energies agreed within 0.13 meV per atom in nine of ten, but about one magnetic run in fifty ended in another state."}, "notes": ["The moments are spins alone, and a site's is that within a sphere whose radius is about 0.4 of its atom's shortest bond.", "The polarisation is averaged over about 0.1 eV.", "Moments that are too large can reverse the polarisation's sign, as they do in iron.", "r²SCAN puts the magnetic metals Cr, Fe and Co too low in energy beside many of their compounds, so one that has been made can seem unstable, most of all where that element is among its competing phases.", "In our tests r²SCAN made most magnetic metals' net moments too large, a few by over half. A weak moment can be several times too large, and even a large one may not be real."], "caution": "Some of these results are doubtful; see the notes after them.", "structure": {"cell": {"a": 7.826, "c": 4.91}, "sites": [["Co", "9d", 0.5, 0, 0.5], ["Al", "9e", 0.5, 0, 0], ["Si", "3a", 0, 0, 0]], "relaxed_in": "r²SCAN", "starting_structure": "a calculated one from the Alexandria database"}, "values": {"magnetic_order": "ferromagnetic", "kind_of_order_is_decided_in_this_method": true, "net_moment_μB_per_formula_unit": 1.4, "magnetisation_T": 0.19, "site_moments_μB": {"Co": 0.51}, "spin_polarisation_at_fermi_level_percent": 20, "list_of_orders": [{"order": "parallel spins", "energy_meV_per_magnetic_atom": 0}, {"order": "spins opposed in 1/6 of the Co–Co pairs at 2.79 Å, 1/3 at 3.91 Å and 1/3 at 3.98 Å", "energy_meV_per_magnetic_atom": 13.6}, {"order": "spins opposed in 1/3 of the Co–Co pairs at 2.79 Å, 2/3 at 3.91 Å and 2/3 at 3.98 Å", "energy_meV_per_magnetic_atom": 15.7}, {"order": "spins opposed in 1/3 of the Co–Co pairs at 2.79 Å, 2/3 at 3.91 Å and 1/3 at 3.98 Å", "energy_meV_per_magnetic_atom": 31}]}, "ground_state": {"method": "r²SCAN", "program": "dft", "energy_above_hull_meV_per_atom": 93}, "notes_on_the_results": {"notes": ["By their coarse meshes of k-points, the list's energies can be several meV off.", "This is the lowest state found from ten collinear starts. The list's distances and energies, per Co, are from rougher runs with fewer k-points, on the structure relaxed from parallel spins. With the two compared states relaxed and with the full k-points, the best other state lies 12.3 meV per Co higher. The list leaves out further states, from +33 up."]}}